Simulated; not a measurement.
{"formula": "Tl3Y2BiS6", "space_group": "C2/m", "property": "electric field gradients and quadrupole couplings", "method": {"name": "r²SCAN+rVV10", "program": "dft", "known_error": "In our tests on 74 crystals, 83 quadrupole couplings of various elements lay typically 10% from the measured ones, and within 25% four times in five, though small ones can be far off."}, "notes": ["The gradients are for atoms at rest. Vzz is the tensor's principal value of largest size. A coupling is the size of eQVzz/h, for the isotope's tabulated quadrupole moment Q (Stone, IAEA, INDC(NDS)-0833, 2021, and for Bi arXiv:2503.19488). A site's number counts its element's sites in the structure's order. The gradients are calculated with harder PAW data than usual, which can change the gradients at elements other than Bi by about a tenth.", "Spin–orbit coupling is left out, which can move the gradients at and beside Tl and Bi. In our tests it moved some heavy elements' by next to nothing, and Bi's in Bi₂Se₃ by over half.", "The remaining notes are on the crystal's structure and ground state.", "Without spin–orbit coupling, the gap in r²SCAN+rVV10 of a compound of Pb, Bi or Po can be far wider than the real one, as it is in PbTe and Bi₂Te₃.", "With spin–orbit coupling a gap in r²SCAN+rVV10 is usually too narrow, so it needn't be nearer the real one than the gap without."], "values": {"sites": {"Tl1": {"Vzz_1e21_V_per_m2": -7.15, "asymmetry": 0.32}, "Tl2": {"Vzz_1e21_V_per_m2": -6.77, "asymmetry": 0.22}, "Y": {"Vzz_1e21_V_per_m2": 1.64, "asymmetry": 0.0}, "Bi": {"Vzz_1e21_V_per_m2": -4.59, "asymmetry": 0.09, "Vzz_axis": "at 55° to its shortest bond (to S)", "isotope": "209Bi", "quadrupole_coupling_size_MHz": 46.9, "highest_NQR_line_MHz": 7.81}, "S1": {"Vzz_1e21_V_per_m2": 5.89, "asymmetry": 0.2, "isotope": "33S", "quadrupole_coupling_size_MHz": 9.88, "highest_NQR_line_MHz": 4.97}, "S2": {"Vzz_1e21_V_per_m2": 5.87, "asymmetry": 0.2, "isotope": "33S", "quadrupole_coupling_size_MHz": 9.85, "highest_NQR_line_MHz": 4.96}}}, "structure": {"cell": {"a": 6.983, "b": 12.097, "c": 7.778, "beta": 107.41}, "sites": [["Tl", "2a", 0, 0, 0], ["Tl", "4g", 0, 0.3342, 0], ["Y", "4h", 0, 0.1667, 0.5], ["Bi", "2d", 0, 0.5, 0.5], ["S", "4i", 0.2264, 0, 0.7031], ["S", "8j", 0.2386, 0.3293, 0.7036]], "relaxed_in": "r²SCAN+rVV10", "starting_structure": "a calculated one from the Alexandria database"}, "ground_state": {"method": "r²SCAN+rVV10", "program": "dft", "energy_above_hull_meV_per_atom": 0, "magnetic_order": "none"}, "notes_on_the_results": {"notes": ["By Löwdin's projections, Bi's p orbital along the axis of Vzz holds 0.71 electrons, and the two across it 0.70 each on average. These counts move charge from anions to cations, so they compare only between sites with like neighbours, and to about 0.03 electron. In our tests an imbalance of under 0.2 electron followed the gradient poorly."]}, "run_times": {"this_property": ["r²SCAN+rVV10 single point with electric field gradients (12 atoms, 135 k-points, 800 eV cutoff): 34 s on 16 vCPUs (Intel Xeon).", "r²SCAN+rVV10 single point (12 atoms, 135 k-points): 20 s on 16 vCPUs (Intel Xeon).", "Together these used 14 vCPU-minutes."]}}